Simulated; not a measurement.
{"formula": "In(SeO3)(OH)", "space_group": "P-1", "property": "point defect", "of": {"defect": "Cl on O's site", "site": ["O", "2i", 0.3549, 0.8826, 0.3148]}, "method": {"name": "r²SCAN supercell at one k-point, searched from several starting structures in PBEsol, relaxed in VASP, given its energies by single points in our DFT code, corrected for its size, and set against HSE06's band edges", "program": "VASP 6.6.1 for the supercells' structures, with our DFT code for their energies, our DFT code for the band edges and the permittivity, and pydefect 0.10.1 for the correction", "known_error": "Twenty donors' levels were 0.15 eV from measured ones on average, but the seven deeper than 0.1 eV were 0.4 off and the worst 1.4; formation energies were 0.5 eV off for Schottky and Frenkel pairs, nearly all in halides, and a like calculation of neutral oxygen vacancies was 0.8 eV off. All those tests but the oxygen vacancies' had VASP's energies for the supercells, and not our DFT code's. The cells weren't relaxed again in our DFT code, which would usually change the energies only slightly. A capture's relaxation and emission peak are more sensitive to that."}, "notes": ["The remaining notes are on the crystal's structure and ground state.", "The gap in r²SCAN is typically 20 to 30% too narrow, by our tests."], "caution": "Some of these results are doubtful; see the notes after them.", "structure": {"cell": {"a": 5.686, "b": 8.051, "c": 8.171, "alpha": 87.96, "beta": 79.69, "gamma": 83.1}, "sites": [["In", "2i", 0.1075, 0.0211, 0.1857], ["In", "2i", 0.308, 0.6853, 0.4862], ["H", "2i", 0.1564, 0.2393, 0.3918], ["H", "2i", 0.4873, 0.0792, 0.6972], ["Se", "2i", 0.102, 0.3596, 0.765], ["Se", "2i", 0.4285, 0.7297, 0.8817], ["O", "2i", 0.0082, 0.2146, 0.3598], ["O", "2i", 0.1432, 0.1565, 0.7074], ["O", "2i", 0.151, 0.5647, 0.3056], ["O", "2i", 0.1677, 0.8656, 0.959], ["O", "2i", 0.3269, 0.4367, 0.615], ["O", "2i", 0.3549, 0.8826, 0.3148], ["O", "2i", 0.36, 0.1806, 0.0469], ["O", "2i", 0.4737, 0.7852, 0.678]], "relaxed_in": "r²SCAN", "starting_structure": "a calculated one from the Materials Project"}, "values": {"host_band_gap_eV": 5.17, "stable_charges": [1, 0, -1], "transition_levels": [{"charges": "+1/0", "above_valence_band_eV": 3.17, "below_conduction_band_eV": 2.0}, {"charges": "0/-1", "above_valence_band_eV": 3.21, "below_conduction_band_eV": 1.95}], "formation_energy_with_fermi_level_at_valence_band_top_eV": {"+1": -0.95, "0": 2.21, "-1": 5.43}, "formation_energy_with_fermi_level_in_mid_gap_eV": 1.63, "growth_for_these_energies": {"favours_the_defect": "most", "chemical_potentials_from_elements_at_0_K_eV": {"Cl": -1.2, "O": -1.27}, "in_equilibrium_with": ["Cl₂ gas at 1000 K and 1 bar", "elemental Se", "solid InO(OH) from the Materials Project"]}, "unpaired_electrons": {"+1": 0, "0": 1, "-1": 0}, "capture_of_a_carrier": {"charge_before": 0, "captures": "hole", "zero_phonon_line_eV": 3.17, "relaxation_energy_eV": 2.05, "mean_phonon_energy_meV": 40, "huang_rhys_factor": 51.0, "classical_barrier_to_nonradiative_capture_eV": 0.15, "emission_peak_if_radiative_eV": 1.11, "emission_width_at_300_K_eV": 0.84}}, "ground_state": {"method": "r²SCAN", "program": "our DFT code", "energy_above_hull_meV_per_atom": 0, "magnetic_order": "none"}, "notes_on_the_results": {"notes": ["Charges from +1 to −1 were calculated, in a supercell of 84 atoms whose images lie 10.4 Å apart. There, at one mean-value k-point, away from Γ, VASP relaxed 13 defect structures with PBEsol, and then, with r²SCAN, the best at each charge that the defect held. A relaxation stops, often at its first step in the second functional, once it is predicted to gain under 4 meV more in the first or 8 meV in the second, and that gain is counted. One that runs out of steps may have up to 50 meV left. The size correction (after Kumagai and Oba) uses a static permittivity of 6.8 to 9.3 by axis. Of three sites it is on the one that is lowest at a charge of +1, by 0.09 and 0.31 eV in PBEsol. Its other charges were started only there, and on another site its levels may differ. Of the eight sites that O has, only three were calculated.", "Aligned by the mean electrostatic potential, HSE06's valence-band top lies 0.61 eV below r²SCAN's, and its conduction-band bottom 0.30 eV above r²SCAN's, whose gap is 4.26 eV with the supercell's settings. Unless it is said below, a deep level stays put while those edges move, so its depth changes by that edge's shift.", "The formation energies and levels are from single points in our DFT code with r²SCAN, at the same k-point, on the structures that VASP relaxed: the perfect cell's and the defect's at charges of +1, 0 and −1. The elements' energies are our DFT code's too, as the chemical potentials are. The structures, the spins, the orbitals that decide which states count and the relaxation that follows a capture are VASP's. So are r²SCAN's own gap and band edges above, and the energy by which the perfect crystal traps a carrier, which therefore compares only roughly with the energies here.", "At a charge of +1, it has 1 H at 1.88 Å and 2 In at 2.47 to 2.53 Å, where O had 1 H at 0.97 Å and 2 In at 2.09 Å, and lies 0.7 Å off the site, and one H atom has moved 1.1 Å away from the defect's site. At a charge of 0, with one unpaired electron and 56% of the atoms' spin on one Se, it has 2 In at 2.47 to 2.50 Å, 1 H at 2.59 Å and 1 O at 2.91 Å, where O had 1 H at 0.97 Å, 2 In at 2.09 Å and 1 O at 2.96 Å, and lies 0.5 Å off the site, and one H atom has moved 2.2 Å away from the defect's site. At a charge of −1, it has 1 H at 2.37 Å and 2 In at 2.47 to 2.53 Å, where O had 1 H at 0.97 Å and 2 In at 2.09 Å, and lies 0.5 Å off the site, and one H atom has moved 2.0 Å away from the defect's site.", "At a charge of 0 the defect can capture a hole from the valence-band top, which frees 3.17 eV. The atoms then move, by 7.4 amu^½ Å in mass-weighted distance, and give 2.05 eV to phonons, so the emission peaks at 1.11 eV. Of that relaxation, 0.26 eV is the correction for the cell's size, mostly for the ions' polarisation beyond it. The motion and its forces are only those within the cell. By the forces that set off that motion, the phonons' mean energy is 40 meV, and so the Huang–Rhys factor is 51. That makes the band 0.68 eV wide at half its height in the cold, and 0.84 eV at 300 K. The two states' parabolas cross 0.15 eV up, which is the classical barrier to capture without light. Any error in HSE06's gap passes into these energies. Stiff modes rule the phonons' mean energy, so the Huang–Rhys factor is a lower bound. The hole is taken from its band's edge, though by this method it first traps itself in this crystal, by 0.75 eV, which would lower the zero-phonon line by as much. In our tests in GaN, this method's emission peaks were 0.15 to 0.9 eV too low.", "At a charge of −1 at least one starting structure didn't settle, or rearranged the whole cell, and is left out.", "Cl₂, H₂ and O₂ are taken as no richer than at 1000 K and 1 bar, and all else is at 0 K. With the Fermi level less than 0.95 eV above the valence-band top its energy is below zero, so it would form until it had pushed the Fermi level back. The supercell's shape and volume were held, and the strain around this Cl reaches its images, so the formation energies may be too high or too low.", "The charge 0 is stable by only 0.02 eV, which is within this method's error, so it may not be stable at all. Only the nearest neighbours are listed, so longer bonds may be left out. HSE06 often makes so wide a gap too narrow, by a few tenths of an eV or, in the widest, by over 2 eV, so levels may lie further from one edge or both than is given, and one just inside the true gap may be missed. The edges' error also passes into the formation energies of charged states, and of those with a shallow or localised carrier.", "The remaining notes are on the crystal's structure and ground state.", "Learned potentials relaxed some other structures of this formula and put them higher, and DFT didn't calculate them, so one may still be lower."]}, "run_times": {"this_property": ["Our DFT code, r²SCAN single point (28 atoms, 32 k-points): 9 s on 16 vCPUs (AMD EPYC).", "Our DFT code, HSE06 single point (28 atoms, 18 k-points): 1.7 min on 16 vCPUs (AMD EPYC).", "Our DFT code, r²SCAN single point with band energies (28 atoms, 60 k-points, bands at 4 k-points): 10 s on 16 vCPUs (AMD EPYC).", "Our DFT code, r²SCAN DFPT Γ-point phonons, permittivity and Born charges with their ground state (28 atoms, 32 k-points, further k-points of its own for the field's response): 90 s on 16 vCPUs (AMD EPYC).", "pydefect, finite-size charge corrections, 14 runs: 2 to 3 s each on 4 vCPUs (AMD EPYC), summing to 37 s.", "Our DFT code, r²SCAN single point, 4 runs (84 atoms, 1 k-point): from 23 s to 47 s (spin-polarised) on 4 vCPUs (Intel Xeon), summing to 2.0 min.", "Its runs, timed or not, include those on the perfect crystal, and any on an element, but not those behind its hull of competing phases."]}}